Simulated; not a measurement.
{"material": "amorphous Ga₀.₉Al₀.₁O₁.₅ on Si", "family": "amorphous insulators on silicon, germanium and other cubic channels", "design": {"channel": "Si", "host": "Ga", "guest": "Al", "share": 0.1, "nitrogen": 0}, "what": "one periodic stack of amorphous Ga₀.₉Al₀.₁O₁.₅ and Si(001), with two interfaces", "formula": "Al5Ga49O97Si88", "method": "A stack is periodic, with two abrupt interfaces on Si(001), and has no native oxide, interlayer, hydrogen or fixed charge. The insulator has just enough extra anions to take the electrons of the faces' cut bonds. The insulator was melted and quenched between the faces by the learned potential PET-MAD, with every mass set to 25 u, under restraints that keep the channel whole, its back bonds free of anions, the anions apart and the film unpolarised. Then r²SCAN relaxed it for up to about eight steps at one k-point, with the channel's inner planes held, and lined up the two sides by the potentials at their atoms. The insulator's edges are medians over 6 cells of the glass alone, which PET-MAD quenched and r²SCAN relaxed. They are from PBE0 with 1/ε∞ of exact exchange, in one snapshot of PET-MAD's zero-point and 300 K vibrations. The channel's edges are HSE06's at r²SCAN's lattice, with the valence edge raised as spin–orbit coupling raises r²SCAN's. The code is our DFT code, but for the channel's lattice and spin–orbit shift and the glass's ε∞, which are VASP's.", "check_against_measurements": {"summary": "This method failed its check, against internal photoemission from one group on 12 channels and photoemission from seven groups on silicon. Between channels, a change in the insulator's conduction edge over the channel's valence edge was 0.68 eV off (root mean square), where 0.5 was allowed and predicting no change gives 0.70. A change of insulator was 0.69 eV off for electrons, against 0.64, and 0.87 for holes, against 0.92. Without silica, both were about twice as far off as predicting no change. Against internal photoemission, the conduction edges of insulators other than silica lay 0.5 eV too low on silicon, on average, and 0.5 eV too high on germanium. Barriers for holes were 0.7 eV too high on average, and Al₂O₃'s and HfO₂'s on silicon 0.9 to 2.3 eV too high. Nine of the alloy channels weren't compared, SiGe among them. The channel's gap, which the barrier for electrons subtracts, is unchecked, as are the density, the permittivity and the bonds.", "properties": {}}, "caveats": ["The potential feels no long-range field, and it sets where the ions near the interface end up, and so the interface's dipole. Melting eight pairs again in r²SCAN moved their mean barriers by up to 0.7 eV, and the standard errors leave that out.", "A stack has a gap if r²SCAN gives it over 0.3 eV at its one k-point. The others are averaged in, and the mean is unsound if they are the majority.", "By our own rule, a cell is partly crystallised if its cations' strongest Bragg peak is over half a perfect crystal's. Glassy ones have 0.15 to 0.4 of it, and some lie between.", "The hybrid's gaps of these glasses can miss those of real films by about 2 eV either way. Silica's is 9.9 eV against a measured 8.9 (Afanas'ev and Stesmans, 2000)."], "this_stack": {"electron_barrier_ev": null, "hole_barrier_ev": null, "r2scan_gap_at_one_k_point_ev": 0.006}, "mean_of_all_stacks": {"electron_barrier_ev": null, "hole_barrier_ev": null, "percent_with_a_gap": 0.0}, "partly_crystallised": false, "strongest_bragg_peak_of_the_cations": 0.171, "mean_atom_of_the_channel_faces": {"bonds_to_insulator_anions": 2.0, "bonds_to_insulator_cations": 0.0, "bonds_along_the_face": 0.0, "share_with_under_four_bonds": 0.0}, "largest_force_left_ev_angstrom": 0.058, "quench_ps": 15.3, "structure_from_learned_potential": {"lattice_angstrom": [[10.88, 0.0, 0.0], [0.0, 10.88, 0.0], [0.0, 0.0, 32.532]], "sites_fractional": [["Si", 0.9892, 0.9873, 0.4091], ["Si", 0.2808, 0.2685, 0.4238], ["Si", 0.9839, 0.4785, 0.4176], ["Si", 0.2824, 0.7581, 0.4161], ["Si", 0.4703, 0.9849, 0.4224], ["Si", 0.7696, 0.2759, 0.4239], ["Si", 0.4799, 0.4838, 0.4171], ["Si", 0.7809, 0.7902, 0.4272], ["Si", 0.1303, 0.3687, 0.379], ["Si", 0.3751, 0.1272, 0.3777], ["Si", 0.1296, 0.8635, 0.3748], ["Si", 0.3811, 0.6213, 0.3724], ["Si", 0.6254, 0.373, 0.3786], ["Si", 0.8657, 0.1296, 0.3761], ["Si", 0.6269, 0.8807, 0.3826], ["Si", 0.8718, 0.6307, 0.3813], ["Si", 0.0009, 0.2495, 0.3355], ["Si", 0.2498, 0.0007, 0.3352], ["Si", 0.9975, 0.7444, 0.3349], ["Si", 0.2471, 0.4974, 0.3345], ["Si", 0.5022, 0.2489, 0.3355], ["Si", 0.7442, 0.0006, 0.3356], ["Si", 0.5083, 0.7543, 0.3356], ["Si", 0.749, 0.5034, 0.3369], ["Si", 0.125, 0.125, 0.2926], ["Si", 0.375, 0.375, 0.2926], ["Si", 0.125, 0.625, 0.2926], ["Si", 0.375, 0.875, 0.2926], ["Si", 0.625, 0.125, 0.2926], ["Si", 0.875, 0.375, 0.2926], ["Si", 0.625, 0.625, 0.2926], ["Si", 0.875, 0.875, 0.2926], ["Si", 0.0, 0.0, 0.2508], ["Si", 0.25, 0.25, 0.2508], ["Si", 0.0, 0.5, 0.2508], ["Si", 0.25, 0.75, 0.2508], ["Si", 0.5, 0.0, 0.2508], ["Si", 0.75, 0.25, 0.2508], ["Si", 0.5, 0.5, 0.2508], ["Si", 0.75, 0.75, 0.2508], ["Si", 0.125, 0.375, 0.209], ["Si", 0.375, 0.125, 0.209], ["Si", 0.125, 0.875, 0.209], ["Si", 0.375, 0.625, 0.209], ["Si", 0.625, 0.375, 0.209], ["Si", 0.875, 0.125, 0.209], ["Si", 0.625, 0.875, 0.209], ["Si", 0.875, 0.625, 0.209], ["Si", 0.0, 0.25, 0.1672], ["Si", 0.25, 0.0, 0.1672], ["Si", 0.0, 0.75, 0.1672], ["Si", 0.25, 0.5, 0.1672], ["Si", 0.5, 0.25, 0.1672], ["Si", 0.75, 0.0, 0.1672], ["Si", 0.5, 0.75, 0.1672], ["Si", 0.75, 0.5, 0.1672], ["Si", 0.125, 0.125, 0.1254], ["Si", 0.375, 0.375, 0.1254], ["Si", 0.125, 0.625, 0.1254], ["Si", 0.375, 0.875, 0.1254], ["Si", 0.625, 0.125, 0.1254], ["Si", 0.875, 0.375, 0.1254], ["Si", 0.625, 0.625, 0.1254], ["Si", 0.875, 0.875, 0.1254], ["Si", 0.9981, 0.9997, 0.0821], ["Si", 0.2481, 0.255, 0.0823], ["Si", 0.9992, 0.499, 0.0805], ["Si", 0.2484, 0.7544, 0.0835], ["Si", 0.4949, 0.0011, 0.0831], ["Si", 0.7586, 0.2452, 0.0832], ["Si", 0.5003, 0.4965, 0.0849], ["Si", 0.7521, 0.7502, 0.0817], ["Si", 0.1219, 0.3703, 0.0364], ["Si", 0.3748, 0.1319, 0.041], ["Si", 0.1256, 0.8795, 0.0399], ["Si", 0.3725, 0.6218, 0.0451], ["Si", 0.6301, 0.3721, 0.0452], ["Si", 0.8798, 0.123, 0.0368], ["Si", 0.6181, 0.8743, 0.0414], ["Si", 0.879, 0.6293, 0.0368], ["Si", 0.0223, 0.2249, 0.989], ["Si", 0.2367, 0.0226, 0.9989], ["Si", 0.0305, 0.736, 0.9938], ["Si", 0.2347, 0.5223, 0.0002], ["Si", 0.5302, 0.2315, 0.0014], ["Si", 0.7247, 0.0136, 0.9998], ["Si", 0.5163, 0.719, 0.0025], ["Si", 0.7273, 0.5133, 0.0015], ["O", 0.7469, 0.3429, 0.7709], ["O", 0.2376, 0.4398, 0.517], ["O", 0.4565, 0.731, 0.9554], ["O", 0.9534, 0.4171, 0.6527], ["O", 0.9381, 0.9178, 0.8055], ["O", 0.4682, 0.9158, 0.756], ["O", 0.1786, 0.275, 0.5884], ["O", 0.6224, 0.618, 0.9922], ["O", 0.9485, 0.9618, 0.8929], ["O", 0.8932, 0.8895, 0.4305], ["Ga", 0.8564, 0.2016, 0.769], ["Ga", 0.3256, 0.9496, 0.8509], ["O", 0.255, 0.825, 0.8176], ["O", 0.1314, 0.1196, 0.98], ["Ga", 0.6504, 0.1592, 0.8638], ["Ga", 0.4055, 0.5771, 0.9266], ["O", 0.2558, 0.0298, 0.6094], ["O", 0.7631, 0.0699, 0.7418], ["Ga", 0.765, 0.2004, 0.6064], ["Ga", 0.6938, 0.2794, 0.5241], ["Ga", 0.3269, 0.0114, 0.7622], ["O", 0.9623, 0.2803, 0.9474], ["O", 0.004, 0.9747, 0.6954], ["O", 0.2298, 0.9952, 0.5108], ["O", 0.1404, 0.6033, 0.6132], ["O", 0.1334, 0.6282, 0.9883], ["O", 0.7487, 0.7741, 0.8813], ["O", 0.5516, 0.701, 0.536], ["Ga", 0.4307, 0.4904, 0.7763], ["O", 0.6691, 0.8711, 0.798], ["O", 0.2444, 0.4571, 0.6574], ["Ga", 0.0684, 0.532, 0.6594], ["Ga", 0.2971, 0.3396, 0.6232], ["O", 0.5338, 0.8386, 0.623], ["Ga", 0.465, 0.8042, 0.5703], ["Al", 0.7991, 0.9102, 0.9093], ["O", 0.3186, 0.6912, 0.8943], ["O", 0.4887, 0.3029, 0.961], ["O", 0.2524, 0.2065, 0.4687], ["Ga", 0.1129, 0.8795, 0.5304], ["O", 0.0462, 0.7474, 0.7543], ["O", 0.8199, 0.6507, 0.808], ["O", 0.1063, 0.7077, 0.5206], ["O", 0.7151, 0.2883, 0.8951], ["O", 0.4917, 0.0434, 0.4681], ["O", 0.6067, 0.7355, 0.7162], ["Ga", 0.4008, 0.2405, 0.7048], ["Ga", 0.5932, 0.2695, 0.7741], ["O", 0.1595, 0.9765, 0.7616], ["O", 0.0339, 0.4733, 0.7955], ["Ga", 0.3124, 0.5913, 0.6141], ["O", 0.3874, 0.4032, 0.7251], ["O", 0.8553, 0.5597, 0.7331], ["Ga", 0.7232, 0.7452, 0.5285], ["O", 0.0726, 0.0746, 0.4369], ["Ga", 0.0959, 0.85, 0.7968], ["O", 0.7124, 0.6603, 0.6496], ["O", 0.4693, 0.9014, 0.8796], ["O", 0.4904, 0.7276, 0.819], ["O", 0.3166, 0.7478, 0.5876], ["Ga", 0.3911, 0.0541, 0.5123], ["Ga", 0.6038, 0.8215, 0.8506], ["O", 0.9827, 0.216, 0.731], ["O", 0.3975, 0.2229, 0.6456], ["O", 0.3043, 0.4869, 0.9583], ["Ga", 0.3348, 0.683, 0.8382], ["O", 0.5143, 0.4967, 0.896], ["O", 0.0001, 0.4774, 0.5508], ["O", 0.7314, 0.0137, 0.8719], ["O", 0.8853, 0.6429, 0.5856], ["O", 0.3538, 0.0775, 0.8162], ["O", 0.4605, 0.969, 0.5579], ["O", 0.7646, 0.9404, 0.959], ["O", 0.076, 0.8398, 0.5851], ["Ga", 0.1052, 0.3515, 0.5418], ["O", 0.5489, 0.3865, 0.5219], ["Ga", 0.7854, 0.6852, 0.7015], ["Ga", 0.3145, 0.549, 0.7031], ["Al", 0.5133, 0.7321, 0.762], ["O", 0.8778, 0.3778, 0.4288], ["O", 0.5398, 0.5604, 0.4547], ["Al", 0.126, 0.1359, 0.6139], ["O", 0.3722, 0.8724, 0.4287], ["O", 0.3247, 0.946, 0.9684], ["O", 0.6273, 0.1227, 0.9873], ["Ga", 0.2129, 0.8614, 0.6192], ["Ga", 0.5855, 0.5484, 0.507], ["O", 0.8251, 0.8316, 0.7276], ["Ga", 0.057, 0.8101, 0.6986], ["O", 0.4927, 0.2138, 0.8785], ["Ga", 0.6617, 0.9477, 0.6091], ["O", 0.7244, 0.2474, 0.4707], ["O", 0.3797, 0.6409, 0.7474], ["O", 0.2219, 0.9224, 0.8951], ["O", 0.9789, 0.1113, 0.5951], ["Ga", 0.5531, 0.7159, 0.6632], ["O", 0.6044, 0.1057, 0.6116], ["O", 0.3789, 0.3818, 0.4344], ["O", 0.5328, 0.1731, 0.7325], ["O", 0.7569, 0.4468, 0.959], ["O", 0.04, 0.2181, 0.5154], ["Ga", 0.8235, 0.8105, 0.7837], ["Ga", 0.4266, 0.1021, 0.5997], ["Ga", 0.1669, 0.4268, 0.8222], ["O", 0.2203, 0.29, 0.8441], ["O", 0.0309, 0.7378, 0.8556], ["Ga", 0.9321, 0.1031, 0.5421], ["Al", 0.1269, 0.107, 0.485], ["Ga", 0.361, 0.8455, 0.9251], ["O", 0.7534, 0.8441, 0.5735], ["O", 0.2648, 0.6814, 0.4581], ["Ga", 0.8517, 0.3796, 0.9188], ["O", 0.0403, 0.5207, 0.461], ["O", 0.1355, 0.5658, 0.711], ["Ga", 0.5584, 0.3463, 0.913], ["Ga", 0.883, 0.6488, 0.8629], ["O", 0.0035, 0.7862, 0.9475], ["O", 0.4136, 0.6219, 0.6594], ["O", 0.9492, 0.7064, 0.6673], ["O", 0.7652, 0.1373, 0.5499], ["O", 0.2822, 0.1337, 0.7244], ["Ga", 0.3845, 0.3639, 0.537], ["Ga", 0.8342, 0.9903, 0.6966], ["Ga", 0.1109, 0.0959, 0.7179], ["O", 0.3782, 0.4504, 0.5874], ["O", 0.7467, 0.5684, 0.5255], ["O", 0.8975, 0.181, 0.8221], ["O", 0.59, 0.5591, 0.7726], ["Ga", 0.8339, 0.7596, 0.6232], ["O", 0.3009, 0.5316, 0.816], ["O", 0.8181, 0.1796, 0.6592], ["O", 0.6261, 0.1347, 0.8075], ["Ga", 0.377, 0.24, 0.8381], ["O", 0.1093, 0.1859, 0.6651], ["Ga", 0.8941, 0.0338, 0.8448], ["Ga", 0.0485, 0.6584, 0.5709], ["Ga", 0.7507, 0.5163, 0.7768], ["O", 0.7833, 0.9143, 0.6479], ["Ga", 0.9572, 0.2662, 0.6749], ["Ga", 0.1701, 0.5809, 0.4874], ["Ga", 0.6118, 0.0123, 0.766], ["Al", 0.8435, 0.497, 0.5632], ["O", 0.9012, 0.4976, 0.8831], ["O", 0.9975, 0.9846, 0.5096], ["O", 0.2045, 0.8181, 0.6723], ["O", 0.7645, 0.3561, 0.5738], ["O", 0.7353, 0.7698, 0.474], ["O", 0.4683, 0.342, 0.8027], ["Ga", 0.022, 0.5776, 0.7531], ["O", 0.399, 0.1952, 0.5489], ["Ga", 0.0712, 0.8413, 0.8988]]}, "structure_after_r2scan": {"lattice_angstrom": [[10.88, 0.0, 0.0], [0.0, 10.88, 0.0], [0.0, 0.0, 32.532]], "sites_fractional": [["Si", 0.9889, 0.9869, 0.409], ["Si", 0.2832, 0.2674, 0.4236], ["Si", 0.984, 0.4776, 0.418], ["Si", 0.2827, 0.7598, 0.4156], ["Si", 0.4721, 0.9845, 0.4216], ["Si", 0.7704, 0.2754, 0.4229], ["Si", 0.4807, 0.4832, 0.417], ["Si", 0.7827, 0.7897, 0.4262], ["Si", 0.1308, 0.3683, 0.3796], ["Si", 0.3761, 0.1268, 0.3773], ["Si", 0.1301, 0.8641, 0.3747], ["Si", 0.3812, 0.6212, 0.3725], ["Si", 0.6263, 0.3731, 0.3783], ["Si", 0.8658, 0.1296, 0.3758], ["Si", 0.6283, 0.8801, 0.3824], ["Si", 0.8732, 0.6304, 0.3813], ["Si", 0.0013, 0.2498, 0.3357], ["Si", 0.2501, 0.0005, 0.3352], ["Si", 0.998, 0.7448, 0.335], ["Si", 0.2472, 0.497, 0.3348], ["Si", 0.5024, 0.2494, 0.3353], ["Si", 0.7448, 0.0006, 0.3354], ["Si", 0.5082, 0.7541, 0.3357], ["Si", 0.75, 0.5037, 0.3369], ["Si", 0.125, 0.125, 0.2926], ["Si", 0.375, 0.375, 0.2926], ["Si", 0.125, 0.625, 0.2926], ["Si", 0.375, 0.875, 0.2926], ["Si", 0.625, 0.125, 0.2926], ["Si", 0.875, 0.375, 0.2926], ["Si", 0.625, 0.625, 0.2926], ["Si", 0.875, 0.875, 0.2926], ["Si", 0.0, 0.0, 0.2508], ["Si", 0.25, 0.25, 0.2508], ["Si", 0.0, 0.5, 0.2508], ["Si", 0.25, 0.75, 0.2508], ["Si", 0.5, 0.0, 0.2508], ["Si", 0.75, 0.25, 0.2508], ["Si", 0.5, 0.5, 0.2508], ["Si", 0.75, 0.75, 0.2508], ["Si", 0.125, 0.375, 0.209], ["Si", 0.375, 0.125, 0.209], ["Si", 0.125, 0.875, 0.209], ["Si", 0.375, 0.625, 0.209], ["Si", 0.625, 0.375, 0.209], ["Si", 0.875, 0.125, 0.209], ["Si", 0.625, 0.875, 0.209], ["Si", 0.875, 0.625, 0.209], ["Si", 0.0, 0.25, 0.1672], ["Si", 0.25, 0.0, 0.1672], ["Si", 0.0, 0.75, 0.1672], ["Si", 0.25, 0.5, 0.1672], ["Si", 0.5, 0.25, 0.1672], ["Si", 0.75, 0.0, 0.1672], ["Si", 0.5, 0.75, 0.1672], ["Si", 0.75, 0.5, 0.1672], ["Si", 0.125, 0.125, 0.1254], ["Si", 0.375, 0.375, 0.1254], ["Si", 0.125, 0.625, 0.1254], ["Si", 0.375, 0.875, 0.1254], ["Si", 0.625, 0.125, 0.1254], ["Si", 0.875, 0.375, 0.1254], ["Si", 0.625, 0.625, 0.1254], ["Si", 0.875, 0.875, 0.1254], ["Si", 0.9976, 0.0005, 0.0824], ["Si", 0.2475, 0.2553, 0.0826], ["Si", 0.9987, 0.4995, 0.0806], ["Si", 0.2478, 0.7549, 0.084], ["Si", 0.4944, 0.0016, 0.0834], ["Si", 0.7576, 0.246, 0.0834], ["Si", 0.4994, 0.4976, 0.0853], ["Si", 0.7512, 0.75, 0.0819], ["Si", 0.122, 0.3717, 0.0366], ["Si", 0.3737, 0.1323, 0.0414], ["Si", 0.1252, 0.8799, 0.0404], ["Si", 0.3711, 0.6225, 0.0454], ["Si", 0.6283, 0.3727, 0.0457], ["Si", 0.8781, 0.123, 0.0372], ["Si", 0.617, 0.8744, 0.0418], ["Si", 0.8771, 0.6287, 0.0367], ["Si", 0.0211, 0.2258, 0.9913], ["Si", 0.2345, 0.0242, 0.0001], ["Si", 0.0288, 0.7366, 0.9959], ["Si", 0.2336, 0.5245, 0.0007], ["Si", 0.5281, 0.2327, 0.0027], ["Si", 0.7222, 0.0149, 0.0008], ["Si", 0.5145, 0.7198, 0.0034], ["Si", 0.7236, 0.5132, 0.002], ["O", 0.7465, 0.3477, 0.7715], ["O", 0.2388, 0.4399, 0.5154], ["O", 0.4536, 0.7339, 0.956], ["O", 0.9514, 0.4163, 0.6538], ["O", 0.9415, 0.9164, 0.8064], ["O", 0.4686, 0.9248, 0.7566], ["O", 0.1754, 0.2789, 0.588], ["O", 0.6193, 0.6182, 0.9921], ["O", 0.945, 0.962, 0.8934], ["O", 0.8945, 0.8893, 0.4313], ["Ga", 0.8558, 0.2063, 0.7695], ["Ga", 0.3193, 0.9546, 0.8515], ["O", 0.2497, 0.8298, 0.8175], ["O", 0.1292, 0.1207, 0.981], ["Ga", 0.6475, 0.162, 0.8649], ["Ga", 0.404, 0.5805, 0.9274], ["O", 0.2482, 0.0343, 0.6076], ["O", 0.7629, 0.0761, 0.7422], ["Ga", 0.7786, 0.1937, 0.6045], ["Ga", 0.6947, 0.2759, 0.523], ["Ga", 0.3306, 0.025, 0.7623], ["O", 0.9609, 0.2823, 0.9495], ["O", 0.0008, 0.98, 0.6966], ["O", 0.2327, 0.9915, 0.5097], ["O", 0.1438, 0.5999, 0.6132], ["O", 0.1328, 0.6306, 0.9882], ["O", 0.7429, 0.7766, 0.8819], ["O", 0.552, 0.7016, 0.5353], ["Ga", 0.4309, 0.4963, 0.7761], ["O", 0.6704, 0.8765, 0.7995], ["O", 0.2471, 0.4464, 0.658], ["Ga", 0.0823, 0.5128, 0.6579], ["Ga", 0.3022, 0.3389, 0.6204], ["O", 0.5327, 0.8399, 0.6215], ["Ga", 0.4652, 0.8079, 0.5684], ["Al", 0.7953, 0.9123, 0.91], ["O", 0.3184, 0.6939, 0.8942], ["O", 0.4857, 0.303, 0.9619], ["O", 0.2574, 0.2022, 0.4685], ["Ga", 0.1171, 0.8754, 0.5295], ["O", 0.0488, 0.7524, 0.752], ["O", 0.8187, 0.6532, 0.809], ["O", 0.1086, 0.704, 0.5213], ["O", 0.7142, 0.2878, 0.8962], ["O", 0.4956, 0.0426, 0.4674], ["O", 0.6007, 0.7436, 0.7155], ["Ga", 0.403, 0.2476, 0.7035], ["Ga", 0.592, 0.2743, 0.7746], ["O", 0.1633, 0.9863, 0.7605], ["O", 0.0352, 0.479, 0.7931], ["Ga", 0.3157, 0.5957, 0.6112], ["O", 0.3896, 0.4093, 0.7249], ["O", 0.8533, 0.5679, 0.7331], ["Ga", 0.7237, 0.7452, 0.5275], ["O", 0.0713, 0.0748, 0.437], ["Ga", 0.0987, 0.8596, 0.7925], ["O", 0.7087, 0.6634, 0.6499], ["O", 0.4645, 0.9054, 0.8795], ["O", 0.4867, 0.7346, 0.8184], ["O", 0.3162, 0.7525, 0.5863], ["Ga", 0.3913, 0.058, 0.5103], ["Ga", 0.6001, 0.8259, 0.8511], ["O", 0.9833, 0.2207, 0.7318], ["O", 0.4007, 0.2232, 0.6443], ["O", 0.3024, 0.4895, 0.9584], ["Ga", 0.3319, 0.6889, 0.8383], ["O", 0.5118, 0.4984, 0.8967], ["O", 0.0016, 0.4757, 0.5513], ["O", 0.7288, 0.0158, 0.8718], ["O", 0.8864, 0.6381, 0.5874], ["O", 0.348, 0.0847, 0.8173], ["O", 0.4593, 0.9724, 0.5565], ["O", 0.7586, 0.9433, 0.9591], ["O", 0.0749, 0.8383, 0.5844], ["Ga", 0.1066, 0.3517, 0.5398], ["O", 0.5529, 0.3858, 0.5213], ["Ga", 0.7845, 0.6947, 0.7011], ["Ga", 0.3152, 0.5521, 0.7022], ["Al", 0.5096, 0.7383, 0.7614], ["O", 0.8778, 0.3775, 0.4295], ["O", 0.5393, 0.5605, 0.4548], ["Al", 0.1199, 0.1405, 0.6125], ["O", 0.372, 0.8741, 0.4285], ["O", 0.3218, 0.9513, 0.9679], ["O", 0.6254, 0.1246, 0.9884], ["Ga", 0.2119, 0.8669, 0.6179], ["Ga", 0.5882, 0.5485, 0.5067], ["O", 0.8197, 0.8387, 0.7291], ["Ga", 0.0537, 0.8158, 0.6962], ["O", 0.4915, 0.2195, 0.8791], ["Ga", 0.6618, 0.948, 0.6082], ["O", 0.7245, 0.2436, 0.4694], ["O", 0.3784, 0.6456, 0.7464], ["O", 0.2162, 0.9221, 0.8952], ["O", 0.9682, 0.1243, 0.5936], ["Ga", 0.5502, 0.7195, 0.6625], ["O", 0.6094, 0.1072, 0.6094], ["O", 0.3805, 0.3809, 0.4347], ["O", 0.5318, 0.1798, 0.7326], ["O", 0.7462, 0.4457, 0.9586], ["O", 0.0438, 0.2155, 0.5144], ["Ga", 0.8231, 0.812, 0.7847], ["Ga", 0.4312, 0.1051, 0.5979], ["Ga", 0.1655, 0.4345, 0.8212], ["O", 0.2204, 0.3005, 0.8443], ["O", 0.0245, 0.7305, 0.8604], ["Ga", 0.9309, 0.1021, 0.5391], ["Al", 0.1302, 0.1032, 0.4844], ["Ga", 0.3577, 0.8484, 0.9258], ["O", 0.7544, 0.8424, 0.5729], ["O", 0.2634, 0.6851, 0.458], ["Ga", 0.8496, 0.3782, 0.9208], ["O", 0.039, 0.519, 0.4618], ["O", 0.1363, 0.5677, 0.709], ["Ga", 0.561, 0.3513, 0.9156], ["Ga", 0.8767, 0.6481, 0.8651], ["O", 0.9973, 0.7904, 0.9501], ["O", 0.4104, 0.6237, 0.6581], ["O", 0.9408, 0.7188, 0.6673], ["O", 0.7656, 0.1331, 0.5471], ["O", 0.2822, 0.1448, 0.7243], ["Ga", 0.3872, 0.3656, 0.5343], ["Ga", 0.8309, 0.0008, 0.695], ["Ga", 0.1117, 0.1011, 0.717], ["O", 0.379, 0.4533, 0.5854], ["O", 0.7478, 0.5687, 0.5263], ["O", 0.8972, 0.1801, 0.8221], ["O", 0.5895, 0.5656, 0.7725], ["Ga", 0.8313, 0.76, 0.6226], ["O", 0.2995, 0.5389, 0.815], ["O", 0.8185, 0.1732, 0.6602], ["O", 0.6237, 0.1396, 0.8081], ["Ga", 0.3762, 0.2472, 0.8394], ["O", 0.1043, 0.1862, 0.6641], ["Ga", 0.8928, 0.0338, 0.8455], ["Ga", 0.048, 0.6559, 0.5715], ["Ga", 0.7504, 0.5218, 0.777], ["O", 0.7794, 0.9163, 0.648], ["Ga", 0.9533, 0.2655, 0.676], ["Ga", 0.1707, 0.5812, 0.4864], ["Ga", 0.615, 0.0156, 0.7672], ["Al", 0.8447, 0.4948, 0.5632], ["O", 0.8919, 0.4949, 0.8835], ["O", 0.0021, 0.9818, 0.5095], ["O", 0.2021, 0.8243, 0.6709], ["O", 0.7697, 0.3514, 0.573], ["O", 0.7353, 0.7661, 0.4728], ["O", 0.4664, 0.3473, 0.8027], ["Ga", 0.021, 0.5832, 0.7506], ["O", 0.398, 0.1979, 0.5476], ["Ga", 0.0659, 0.8397, 0.901]]}, "definitions": "The barrier for holes is the channel's valence edge less the insulator's, and that for electrons is the insulator's conduction edge less the channel's. By our own rule, the glass's valence edge passes over one filled level for every 20 anions, which in oxides usually puts it 0.2 to 0.7 eV under the highest, and with nitrogen can put it further. Its conduction edge passes over up to as many empty levels that are spread over fewer than ten atoms.", "notes_on_the_results": {"why_null": "Most of this design's stacks have no gap, so charge can cross their interfaces and pin the line-up. The mean barriers are left null, as are those of each stack with no gap."}, "run_times": ["r²SCAN and HSE06 on the channel's crystal in our DFT code (8 atoms): 26 s on 16 vCPUs (Intel Xeon).", "melt, quench and vibrations of the glass with PET-MAD, 6 runs (125 atoms): 2,692 to 2,818 s each on 4 vCPUs (AMD EPYC).", "r²SCAN relaxation of the glass in our DFT code, 6 runs (125 atoms): 127 to 565 s each on 16 vCPUs (AMD EPYC, Intel Xeon).", "levels of the glass in our DFT code, once with HSE06 and twice with dielectric-dependent PBE0, 6 runs (125 atoms): 370 to 1,237 s each on 16 vCPUs (AMD EPYC, Intel Xeon).", "melt and quench of the insulator on the channel with PET-MAD, 10 runs (239 atoms): 941 to 1,585 s each on 16 vCPUs (AMD EPYC).", "r²SCAN relaxation of the stack in our DFT code, 10 runs (239 atoms): 124 to 286 s each on 16 vCPUs (AMD EPYC, Intel Xeon)."]}